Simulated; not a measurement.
{"formula": "Nb2(PO4)3", "space_group": "C2/c", "property": "a calculation that gave no result", "of": {"calculation": "a search for hops in a learned potential", "settings": {"ion": "O", "by": "interstitial"}}, "method": {"name": "a search for hops in a learned potential, for the crystal as relaxed in r²SCAN", "program": "UPET 0.3.1, and the DFT code"}, "notes": ["The remaining notes are on the crystal's structure and ground state.", "Without a U, r²SCAN can turn an insulating oxide or halide with moments into a metal.", "r²SCAN can give a metal moments that are too large, or that the real one lacks, and can choose the wrong order."], "caution": "The crystal's structure or ground state is in some doubt; see the notes after the results.", "structure": {"cell": {"a": 15.166, "b": 8.751, "c": 8.925, "beta": 123.86}, "sites": [["Nb", "8f", 0.1073, 0.2491, 0.0757], ["P", "4e", 0, 0.4673, 0.25], ["P", "8f", 0.1404, 0.1114, 0.7449], ["O", "8f", 0.0465, 0.1822, 0.5738], ["O", "8f", 0.0653, 0.4318, 0.9176], ["O", "8f", 0.0768, 0.3682, 0.2331], ["O", "8f", 0.133, 0.138, 0.9064], ["O", "8f", 0.1421, 0.0625, 0.2191], ["O", "8f", 0.2429, 0.1789, 0.7789]], "relaxed_in": "r²SCAN", "starting_structure": "a measured one from the Crystallography Open Database"}, "ground_state": {"method": "r²SCAN", "program": "dft", "energy_above_hull_meV_per_atom": 0, "magnetic_order": "ferromagnetic", "kind_of_order_is_decided_in_this_method": false}, "notes_on_the_results": {"notes": ["No barrier is given for interstitial O, since the search in the learned potential failed to reach the saddle of a hop that may decide the barrier. So DFT had no sound path to calculate. The search ran in the learned potential PET-OMat, in a supercell of 68 atoms that repeats every 8.8 Å, with the crystal's lattice held. The interstitial and its saddles were then relaxed again in a cell of 272 atoms (17.5 Å), whose energies are given. The interstitial can rest in several forms. Form A is spread out, with 3 O atoms off their sites in place of 2, whose sites span 2.51 Å. Form B, which is 0.02 eV higher, is a pair of O atoms 2.20 Å apart that share one O6 site. Form C, which is 0.09 eV higher, is a pair of O atoms 2.29 Å apart that share one O4 site. Form D, which is 0.11 eV higher, is a pair of O atoms 2.30 Å apart that share one O1 site. Form E, which is 0.11 eV higher, is a pair of O atoms 2.27 Å apart that share one O2 site. Form G, which is 0.13 eV higher, is a pair of O atoms 2.23 Å apart that share one O3 site. Form F is 0.02 eV higher. Energies are counted from the interstitial's lowest form. The interstitial's lowest hops are one from form A to form C, in which 2 atoms move together, by 1.57 and 1.30 Å, with its saddle at 0.56 eV in the smaller cell; one from form B to form D, in which 4 atoms move, but not in step, by 2.26, 1.74, 0.76 and 0.76 Å, at 0.57 eV in the smaller cell; one from form A to form B, in which 3 atoms move together, by 1.30, 1.29 and 0.78 Å, at 0.59 eV; one from form A to form G, in which 5 atoms move, but not in step, by 2.27, 2.25, 1.04, 0.78 and 0.76 Å, at 0.63 eV; one from form C to form G, in which 4 atoms move, but not in step, by 2.21, 1.88, 0.83 and 0.76 Å, at 0.66 eV. A saddle that is given only for the smaller cell couldn't be followed into the larger. Of 80 candidate hops, 27 were followed to a saddle. The search dropped 8 of the 80 beforehand, for lying over about 5 eV halfway or for sliding to another resting place. As the potential relaxes them, without DFT, the hops that it followed to a saddle cross the crystal along b at 0.66 eV, which is at best an upper limit. That figure doesn't count as a value. Halfway along, and roughly relaxed by the potential in the smaller cell, 2 hops whose saddles weren't reached lie at 0.20 eV and 0.55 eV. The search broke down there, so that is no result. Every barrier, place, length and energy here, but the perfect crystal's, comes from structures that the learned potential relaxed and DFT didn't. Fixed settings of the search for hops, unless a run says otherwise: BFGS relaxes the defect's forms to 0.015 eV/Å or for 150 steps, whichever comes first. Each hop is first relaxed halfway along, in up to 5 of the roomiest ways past the atoms in between. Only hops that may bear on a barrier, and a few more, get a band, by one of those ways. Another way gets one only if its middle lies below that band's top, so a lower way can be missed. A band starts with 5 to 9 images between its ends, and has springs of 1 eV/Å² and the improved tangent. FIRE moves it to 0.3 eV/Å or for 25 steps, and then, with its top image climbing and looser limits for the others, to 0.04 eV/Å or for 80 steps. A band that passes a resting place is split there. A top image that hasn't settled is then moved on its own, by BFGS. A hop is given up if its ends relax to other places, if over 0.12 eV/Å is left on its top image, or if an atom jumps over 2.2 Å between images. In a larger cell BFGS relaxes each form and saddle to 0.01 eV/Å or for 110 steps, with a saddle kept from moving along its unstable mode, or along its band if none is found. It counts as lost there if its fastest atom's distance to one of its 4 nearest neighbours changes by over 0.3 Å. Any band still running 120 minutes into the search is stopped, and so is any relaxation at 180 minutes. Fixed settings of the denser bands in PET-OMat: up to 12 hops that still have no saddle, and may decide the easiest path or the barrier that was asked for, get such bands from two starts, and keep the lower. Those have 7 to 35 images between their ends, whatever number the run has set, and springs of 5 eV/Å². FIRE moves them whole for up to 250 steps, and only then do their top images climb, by BFGS. They are given up 220 minutes into the search, and in this potential the search's other two limits on time are 180 minutes longer than usual. Within one search, any second potential only recalculates the energies, with no atom moved, and its figures aren't given here.", "The remaining notes are on the crystal's structure and ground state.", "The crystal's relaxation began in space group R-3c with 34 atoms in the primitive cell, and didn't keep that symmetry.", "The magnetic order is undecided, since the lowest states are too close to rank with confidence.", "The ground state's Fermi level lies about 0.2 eV above a gap of about 3.4 eV, with 2 electrons between them for every 34 atoms."]}, "run_times": {"this_calculation": ["The learned potential PET-OMat, relaxations and nudged elastic bands for an interstitial's hops, then single points of the smaller cell in MACE-MPA-0 (69 atoms, at least 27 paths, minima and saddles relaxed again with 273 atoms): 4.2 h on 16 vCPUs (Intel Xeon)."]}}